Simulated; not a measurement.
{"formula": "MgRuIr2Ga4", "space_group": "R-3m", "property": "electric field gradients and quadrupole couplings", "method": {"name": "r²SCAN", "program": "dft", "known_error": "These runs use's own PAW data, which differ from the ground state's."}, "notes": ["The gradients are for atoms at rest. Vzz is the tensor's principal value of largest size. A coupling is the size of eQVzz/h, for the isotope's tabulated quadrupole moment Q (Stone, IAEA, INDC(NDS)-0833, 2021). A site's number counts its element's sites in the structure's order.", "Spin–orbit coupling is left out, which can move the gradients at and beside Ir. In our tests it moved some heavy elements' by next to nothing, and Bi's in Bi₂Se₃ by over half."], "caution": "Some of these results are doubtful; see the notes after them.", "structure": {"cell": {"a": 4.296, "c": 21.36}, "sites": [["Mg", "3a", 0, 0, 0], ["Ru", "3b", 0, 0, 0.5], ["Ir", "6c", 0, 0, 0.2536], ["Ga", "6c", 0, 0, 0.1305], ["Ga", "6c", 0, 0, 0.3795]], "relaxed_in": "r²SCAN", "starting_structure": "a calculated one from the Alexandria database"}, "values": {"sites": {"Mg": {"Vzz_1e21_V_per_m2": 0.25, "asymmetry": 0.0, "isotope": "25Mg", "quadrupole_coupling_size_MHz": 1.2, "highest_NQR_line_MHz": 0.361}, "Ru": {"Vzz_1e21_V_per_m2": -1.13, "asymmetry": 0.0, "isotope": "101Ru", "quadrupole_coupling_size_MHz": 12.6, "highest_NQR_line_MHz": 3.77}, "Ir": {"Vzz_1e21_V_per_m2": -1.74, "asymmetry": 0.0, "Vzz_axis": "along c (towards a neighbouring Ga)", "isotope": "191Ir", "quadrupole_coupling_size_MHz": 34.4, "highest_NQR_line_MHz": 17.2}, "Ga1": {"Vzz_1e21_V_per_m2": 3.3, "asymmetry": 0.0, "isotope": "69Ga", "quadrupole_coupling_size_MHz": 13.7, "highest_NQR_line_MHz": 6.83}, "Ga2": {"Vzz_1e21_V_per_m2": -1.06, "asymmetry": 0.0, "isotope": "69Ga", "quadrupole_coupling_size_MHz": 4.39, "highest_NQR_line_MHz": 2.2}}}, "ground_state": {"method": "r²SCAN", "program": "dft", "energy_above_hull_meV_per_atom": 105, "magnetic_order": "none"}, "notes_on_the_results": {"notes": ["At Ir, a coarser mesh of k-points changes the gradient by 23%.", "By Löwdin's projections in the DFT code, Ir's d orbitals hold 8.21 electrons, and dxy + dx²−y² − (dxz + dyz)/2 − dz² is −0.01, with z along the axis of Vzz. These counts move charge from anions to cations, so they compare only between sites with like neighbours, and to about 0.03 electron. A positive imbalance makes Vzz more positive, but uneven p orbitals, which aren't counted, often outweigh it.", "The gradient at Ir is less sure than the known error says.", "At Mg, Ru, Ga1 and Ga2, a coarser mesh of k-points may change the gradient by up to a quarter, or by 0.04 × 10²¹ V/m² where it is small."]}, "run_times": {"this_property": ["r²SCAN single point with electric field gradients (8 atoms, 4,000 k-points): 46 s on 4 vCPUs (Intel Xeon).", "r²SCAN single point with electric field gradients on a coarser k-mesh as a check (8 atoms, 1,728 k-points): 29 s on 4 vCPUs (Intel Xeon).", "r²SCAN single point (8 atoms, 864 k-points): 29 s on 4 vCPUs (Intel Xeon).", "Together these used 6.9 vCPU-minutes."]}}